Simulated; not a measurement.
{"material": "amorphous Ga₀.₇Nb₀.₃O₁.₈ on monolayer MoS₂", "family": "amorphous insulators on monolayer channels", "design": {"channel": "MoS2", "host": "Ga", "guest": "Nb", "share": 0.3, "nitrogen": 0}, "what": "one periodic stack of amorphous Ga₀.₇Nb₀.₃O₁.₈ and monolayer MoS₂, with two interfaces", "formula": "Ga31Mo12Nb13H8O83S24", "method": "A stack is periodic, with one perfect trigonal prismatic sheet of 12 formula units between the two faces of a film of the insulator. The film was melted and quenched alone by the learned potential PET-MAD, with every mass set to 25 u, and four hydrogens on each face, which extra anions balance (two H₂O in an oxide). Restraints kept it within 21 Å, the anions apart, and each hydrogen on an anion near its face. That potential, with D3's dispersion, laid the sheet on the film and set the stack's height. Then r²SCAN+rVV10 relaxed its atoms for up to about eight steps at Γ, and r²SCAN at one other k-point lined up the sheet and the film's middle by the potentials at their atoms. The insulator's edges are medians over 6 cells of the glass alone, which PET-MAD quenched and r²SCAN relaxed. They are from PBE0 with 1/ε∞ of exact exchange, in one snapshot of PET-MAD's zero-point and 300 K vibrations. The sheet is cut from the 2H crystal, as r²SCAN+rVV10 relaxes that. Its edges are the free sheet's in HSE06, each moved as spin–orbit coupling moves r²SCAN's. The code is our DFT code, but for the crystal, the spin–orbit shifts and the glass's ε∞, which are VASP's.", "check_against_measurements": {"summary": "This method failed its check, against 20 barriers for holes by photoemission on MoS₂ and WS₂ of one or more layers. A change of insulator was 1.31 eV off (root mean square), where 0.5 was allowed and predicting no change gives 1.28. The values were 1.0 eV off, and the worst, one each of TiO₂ and ZnO, 2.5 eV. Three changes of channel on silica were 0.95 eV off, against 0.57. Six conduction edges by internal photoemission were from 0.4 eV too low to 1.4 eV too high. These figures are from before hydrogen was tethered to the anions in the melt. The channel's gap, which the barrier for electrons subtracts, is unchecked, as are the density, the permittivity and the bonds.", "properties": {}}, "caveats": ["The barriers rest on the dipoles of the film's faces, which the potential and the assumed amount of hydrogen set, and the standard errors leave that out. The potential feels no long-range field, and nothing keeps a film unpolarised. So a stack's barriers are for the film's middle, between faces whose own can differ by 2 eV. An insulator that is grown on a sheet may meet it quite differently, and its screening of the sheet's gap isn't included.", "A stack has a gap if r²SCAN gives it over 0.3 eV at its one k-point. The others are averaged in, and the mean is unsound if they are the majority.", "By our own rule, a cell is partly crystallised if its cations' strongest Bragg peak is over half a perfect crystal's. Glassy ones have 0.15 to 0.4 of it, and some lie between.", "The hybrid's gaps of these glasses can miss those of real films by about 2 eV either way. Silica's is 9.9 eV against a measured 8.9 (Afanas'ev and Stesmans, 2000).", "The quick quench leaves defects in some films, such as molecules of water, or silicon with under four anions."], "this_stack": {"electron_barrier_ev": 1.271, "hole_barrier_ev": 2.542, "r2scan_gap_at_one_k_point_ev": 2.111}, "mean_of_all_stacks": {"electron_barrier_ev": 1.098, "hole_barrier_ev": 2.716, "percent_with_a_gap": 100.0}, "partly_crystallised": false, "strongest_bragg_peak_of_the_cations": 0.217, "closest_pair_across_without_hydrogen": {"atoms": "S–O", "angstrom": 2.86}, "hydrogens_on_no_anion": 0, "oxygens_with_two_or_more_hydrogens": 2, "quench_ps": 15.3, "structure_from_learned_potential": {"lattice_angstrom": [[11.0, 0.0, 0.0], [-5.5, 9.526, 0.0], [0.0, 0.0, 25.591]], "sites_fractional": [["Mo", 0.166, 0.6668, 0.06], ["S", 0.8346, 0.3344, 0.9985], ["S", 0.833, 0.3338, 0.1198], ["Mo", 0.3329, 0.9998, 0.0604], ["S", 0.0002, 0.6682, 0.9992], ["S", 0.9982, 0.6662, 0.1207], ["Mo", 0.1664, 0.1677, 0.06], ["S", 0.8347, 0.8343, 0.9989], ["S", 0.8323, 0.8333, 0.1204], ["Mo", 0.3328, 0.5007, 0.0594], ["S", 0.9997, 0.1669, 0.999], ["S", 0.9991, 0.1671, 0.1206], ["Mo", 0.4999, 0.8331, 0.0596], ["S", 0.1655, 0.5004, 0.9991], ["S", 0.1658, 0.4995, 0.1204], ["Mo", 0.4995, 0.3346, 0.0588], ["S", 0.1666, 0.0003, 0.9997], ["S", 0.1667, 0.0018, 0.1213], ["Mo", 0.6662, 0.6677, 0.059], ["S", 0.3321, 0.3339, 0.9985], ["S", 0.3339, 0.3355, 0.1202], ["Mo", 0.8334, 0.9998, 0.0597], ["S", 0.4991, 0.6669, 0.9986], ["S", 0.4996, 0.6668, 0.12], ["Mo", 0.6679, 0.1668, 0.0587], ["S", 0.3328, 0.8339, 0.9994], ["S", 0.3341, 0.8337, 0.1208], ["Mo", 0.8326, 0.5003, 0.0592], ["S", 0.4978, 0.1651, 0.9991], ["S", 0.5035, 0.169, 0.1193], ["Mo", 0.9995, 0.8337, 0.0603], ["S", 0.6664, 0.5012, 0.998], ["S", 0.6651, 0.5018, 0.1189], ["Mo", 0.9995, 0.3332, 0.0596], ["S", 0.6669, 0.9991, 0.9987], ["S", 0.6669, 0.0006, 0.1201], ["Ga", 0.4544, 0.2012, 0.3423], ["O", 0.2279, 0.917, 0.6015], ["O", 0.8112, 0.1207, 0.5704], ["Nb", 0.7154, 0.4773, 0.4698], ["O", 0.1358, 0.1009, 0.2725], ["O", 0.353, 0.2875, 0.3629], ["O", 0.5116, 0.8764, 0.5427], ["O", 0.4371, 0.1211, 0.4079], ["Ga", 0.0486, 0.8397, 0.7725], ["Ga", 0.2805, 0.4108, 0.6192], ["O", 0.6857, 0.3293, 0.4136], ["Ga", 0.497, 0.2955, 0.6899], ["O", 0.0589, 0.8982, 0.7014], ["O", 0.1383, 0.9898, 0.8121], ["O", 0.7454, 0.8653, 0.495], ["Ga", 0.262, 0.9492, 0.4142], ["O", 0.4215, 0.2857, 0.8288], ["Nb", 0.7846, 0.2823, 0.7383], ["O", 0.6768, 0.4873, 0.5432], ["O", 0.8793, 0.011, 0.6883], ["O", 0.8963, 0.4451, 0.5919], ["Ga", 0.6012, 0.346, 0.845], ["Ga", 0.4114, 0.5563, 0.4166], ["Ga", 0.2781, 0.8031, 0.642], ["O", 0.0804, 0.6912, 0.7755], ["O", 0.0992, 0.6267, 0.3197], ["O", 0.1017, 0.6582, 0.6588], ["Nb", 0.0716, 0.5577, 0.7296], ["O", 0.8035, 0.6744, 0.4813], ["Nb", 0.0072, 0.0124, 0.4437], ["Ga", 0.3109, 0.127, 0.7956], ["Nb", 0.5093, 0.3154, 0.567], ["Ga", 0.27, 0.0629, 0.2474], ["O", 0.3367, 0.9454, 0.692], ["Nb", 0.22, 0.0396, 0.6599], ["O", 0.2802, 0.9114, 0.4827], ["O", 0.204, 0.0841, 0.4397], ["O", 0.644, 0.7235, 0.702], ["Ga", 0.9378, 0.2949, 0.4686], ["O", 0.7475, 0.1618, 0.4762], ["O", 0.1224, 0.3373, 0.3037], ["Ga", 0.7815, 0.1641, 0.2999], ["O", 0.7012, 0.0919, 0.7565], ["Nb", 0.2464, 0.8124, 0.3032], ["O", 0.378, 0.7082, 0.8513], ["O", 0.5747, 0.546, 0.4319], ["O", 0.9802, 0.3733, 0.7581], ["O", 0.8278, 0.2137, 0.6617], ["O", 0.3087, 0.5608, 0.5754], ["O", 0.107, 0.0904, 0.6274], ["O", 0.2473, 0.6571, 0.24], ["O", 0.7553, 0.4539, 0.2175], ["Ga", 0.9458, 0.9852, 0.2995], ["Ga", 0.6133, 0.5931, 0.6482], ["Ga", 0.268, 0.4611, 0.5125], ["Ga", 0.7005, 0.7396, 0.4377], ["O", 0.0191, 0.9101, 0.5058], ["Nb", 0.5162, 0.8784, 0.3669], ["O", 0.506, 0.3035, 0.4868], ["O", 0.8376, 0.5801, 0.384], ["O", 0.8702, 0.8488, 0.4039], ["O", 0.5969, 0.4577, 0.7328], ["Ga", 0.1819, 0.2216, 0.3298], ["O", 0.826, 0.0399, 0.2782], ["O", 0.9757, 0.1432, 0.4706], ["O", 0.3462, 0.3536, 0.5595], ["O", 0.4707, 0.8291, 0.7502], ["O", 0.9591, 0.707, 0.567], ["Ga", 0.6007, 0.2951, 0.2378], ["Ga", 0.4409, 0.672, 0.7108], ["Ga", 0.3676, 0.8032, 0.4907], ["O", 0.4188, 0.5105, 0.6673], ["O", 0.8759, 0.4603, 0.4854], ["O", 0.5743, 0.7531, 0.3874], ["Ga", 0.9128, 0.5896, 0.6358], ["Ga", 0.4772, 0.7253, 0.5843], ["Ga", 0.6112, 0.1377, 0.4285], ["O", 0.0295, 0.0855, 0.3666], ["O", 0.6527, 0.3062, 0.9066], ["O", 0.8895, 0.8024, 0.2953], ["O", 0.0197, 0.3865, 0.408], ["O", 0.1933, 0.869, 0.2428], ["O", 0.7177, 0.3351, 0.7935], ["Ga", 0.0198, 0.5302, 0.537], ["O", 0.4287, 0.774, 0.6462], ["O", 0.877, 0.934, 0.588], ["Nb", 0.8254, 0.7721, 0.5547], ["O", 0.5908, 0.1989, 0.7005], ["O", 0.3169, 0.173, 0.7213], ["O", 0.6535, 0.0763, 0.359], ["O", 0.1274, 0.8614, 0.3617], ["O", 0.8708, 0.4788, 0.698], ["O", 0.3874, 0.1965, 0.6264], ["O", 0.6225, 0.6867, 0.5831], ["Ga", 0.9328, 0.754, 0.3561], ["O", 0.2912, 0.3806, 0.4516], ["O", 0.4174, 0.22, 0.2219], ["O", 0.5999, 0.2084, 0.5712], ["O", 0.6638, 0.1627, 0.245], ["O", 0.6739, 0.5444, 0.8402], ["O", 0.4375, 0.8392, 0.2981], ["Nb", 0.1064, 0.4644, 0.346], ["Ga", 0.7682, 0.2548, 0.6006], ["O", 0.4824, 0.6109, 0.7833], ["O", 0.5994, 0.4225, 0.6331], ["Nb", 0.6527, 0.6036, 0.7769], ["O", 0.8481, 0.7582, 0.7643], ["O", 0.2954, 0.5545, 0.3649], ["Ga", 0.6956, 0.9979, 0.5161], ["O", 0.4249, 0.038, 0.798], ["O", 0.1826, 0.6978, 0.5351], ["Ga", 0.1389, 0.8461, 0.5363], ["O", 0.0948, 0.3084, 0.634], ["O", 0.8809, 0.3493, 0.3191], ["O", 0.074, 0.3993, 0.5176], ["O", 0.246, 0.5816, 0.7226], ["O", 0.3692, 0.6389, 0.4735], ["O", 0.8198, 0.695, 0.6432], ["O", 0.3571, 0.0377, 0.3078], ["O", 0.6127, 0.3318, 0.3109], ["Nb", 0.9371, 0.1247, 0.6306], ["Ga", 0.7763, 0.415, 0.3509], ["Nb", 0.4996, 0.005, 0.7409], ["O", 0.5284, 0.9381, 0.4435], ["Ga", 0.8538, 0.8347, 0.696], ["O", 0.3267, 0.8303, 0.3817], ["Ga", 0.3624, 0.263, 0.4395], ["H", 0.7492, 0.5367, 0.2247], ["H", 0.3284, 0.7011, 0.2174], ["H", 0.6485, 0.0948, 0.2182], ["H", 0.1669, 0.6254, 0.2172], ["H", 0.6367, 0.2121, 0.905], ["H", 0.4425, 0.6397, 0.8131], ["H", 0.3815, 0.7772, 0.8269], ["H", 0.4317, 0.761, 0.8812]]}, "structure_after_r2scan": {"lattice_angstrom": [[11.0, 0.0, 0.0], [-5.5, 9.526, 0.0], [0.0, 0.0, 25.591]], "sites_fractional": [["Mo", 0.1787, 0.6841, 0.06], ["S", 0.8473, 0.3512, 0.9981], ["S", 0.8461, 0.3507, 0.1199], ["Mo", 0.3462, 0.0175, 0.061], ["S", 0.013, 0.6852, 0.9988], ["S", 0.0108, 0.6821, 0.121], ["Mo", 0.1797, 0.1845, 0.0603], ["S", 0.848, 0.8517, 0.9985], ["S", 0.8447, 0.8501, 0.1207], ["Mo", 0.3459, 0.5173, 0.0593], ["S", 0.0135, 0.1837, 0.9988], ["S", 0.0122, 0.1841, 0.121], ["Mo", 0.5123, 0.8508, 0.0595], ["S", 0.1792, 0.518, 0.9986], ["S", 0.1789, 0.5165, 0.1205], ["Mo", 0.5125, 0.351, 0.0591], ["S", 0.1799, 0.0174, 0.9998], ["S", 0.1795, 0.0182, 0.1221], ["Mo", 0.6792, 0.6848, 0.0587], ["S", 0.345, 0.3499, 0.9984], ["S", 0.3472, 0.3521, 0.1207], ["Mo", 0.8465, 0.0174, 0.0597], ["S", 0.5117, 0.6843, 0.998], ["S", 0.5127, 0.6841, 0.1202], ["Mo", 0.6801, 0.1844, 0.0587], ["S", 0.3451, 0.8514, 0.9991], ["S", 0.3465, 0.85, 0.1213], ["Mo", 0.8454, 0.5172, 0.0591], ["S", 0.51, 0.1817, 0.9989], ["S", 0.517, 0.1864, 0.12], ["Mo", 0.0126, 0.8506, 0.0605], ["S", 0.6789, 0.5174, 0.9976], ["S", 0.6786, 0.5193, 0.119], ["Mo", 0.0126, 0.3503, 0.0595], ["S", 0.6797, 0.0168, 0.9983], ["S", 0.6794, 0.0179, 0.1203], ["Ga", 0.4489, 0.1961, 0.3419], ["O", 0.2242, 0.9146, 0.6015], ["O", 0.8075, 0.1163, 0.5704], ["Nb", 0.7122, 0.4726, 0.4704], ["O", 0.13, 0.0951, 0.2732], ["O", 0.3485, 0.2829, 0.3628], ["O", 0.5105, 0.8727, 0.5422], ["O", 0.4329, 0.1185, 0.4081], ["Ga", 0.0432, 0.8364, 0.7731], ["Ga", 0.2757, 0.4063, 0.6195], ["O", 0.6816, 0.3269, 0.4139], ["Ga", 0.495, 0.2921, 0.6907], ["O", 0.0558, 0.8963, 0.7021], ["O", 0.1346, 0.9868, 0.8125], ["O", 0.7468, 0.8661, 0.4937], ["Ga", 0.2585, 0.946, 0.4142], ["O", 0.4193, 0.2813, 0.8308], ["Nb", 0.7837, 0.2781, 0.7382], ["O", 0.6749, 0.4824, 0.5437], ["O", 0.8763, 0.0065, 0.688], ["O", 0.8931, 0.44, 0.592], ["Ga", 0.6, 0.3414, 0.8449], ["Ga", 0.4076, 0.5519, 0.4165], ["Ga", 0.2749, 0.7999, 0.6419], ["O", 0.0755, 0.6887, 0.7755], ["O", 0.0947, 0.6229, 0.3214], ["O", 0.0973, 0.6569, 0.6584], ["Nb", 0.0677, 0.5562, 0.7293], ["O", 0.7979, 0.6708, 0.4817], ["Nb", 0.0019, 0.0066, 0.4443], ["Ga", 0.3079, 0.124, 0.7967], ["Nb", 0.5059, 0.3105, 0.5676], ["Ga", 0.2627, 0.0557, 0.2474], ["O", 0.3343, 0.9427, 0.6915], ["Nb", 0.2179, 0.0366, 0.6609], ["O", 0.2761, 0.9056, 0.4824], ["O", 0.199, 0.0789, 0.4399], ["O", 0.6409, 0.7188, 0.7014], ["Ga", 0.9356, 0.2902, 0.469], ["O", 0.7447, 0.1591, 0.4758], ["O", 0.1165, 0.332, 0.3039], ["Ga", 0.7776, 0.1612, 0.3002], ["O", 0.6991, 0.0883, 0.7573], ["Nb", 0.2428, 0.8073, 0.3035], ["O", 0.3345, 0.6697, 0.8457], ["O", 0.5713, 0.542, 0.4317], ["O", 0.9783, 0.3719, 0.7581], ["O", 0.8249, 0.2081, 0.662], ["O", 0.3057, 0.5566, 0.5755], ["O", 0.1054, 0.0883, 0.6277], ["O", 0.2489, 0.6511, 0.2421], ["O", 0.7516, 0.4417, 0.2175], ["Ga", 0.9413, 0.9802, 0.3005], ["Ga", 0.6096, 0.5886, 0.6476], ["Ga", 0.2665, 0.4564, 0.5127], ["Ga", 0.6969, 0.7354, 0.4375], ["O", 0.0166, 0.9052, 0.506], ["Nb", 0.5145, 0.8765, 0.3669], ["O", 0.5022, 0.2991, 0.4874], ["O", 0.8334, 0.5764, 0.384], ["O", 0.867, 0.8436, 0.4038], ["O", 0.5929, 0.4523, 0.7337], ["Ga", 0.1768, 0.2173, 0.3302], ["O", 0.8166, 0.0307, 0.2815], ["O", 0.9747, 0.1407, 0.4711], ["O", 0.3433, 0.35, 0.5597], ["O", 0.4691, 0.8263, 0.7491], ["O", 0.9559, 0.7028, 0.5671], ["Ga", 0.5946, 0.2857, 0.237], ["Ga", 0.4366, 0.6674, 0.7106], ["Ga", 0.3657, 0.7997, 0.4905], ["O", 0.4157, 0.5066, 0.6667], ["O", 0.8747, 0.4596, 0.4859], ["O", 0.5706, 0.7496, 0.3876], ["Ga", 0.9088, 0.5851, 0.6353], ["Ga", 0.4736, 0.7214, 0.5841], ["Ga", 0.6079, 0.1353, 0.4283], ["O", 0.0248, 0.0818, 0.3675], ["O", 0.6611, 0.3048, 0.9046], ["O", 0.886, 0.7978, 0.2954], ["O", 0.0143, 0.382, 0.4082], ["O", 0.1865, 0.8616, 0.2438], ["O", 0.7167, 0.3321, 0.7933], ["Ga", 0.0184, 0.5259, 0.5377], ["O", 0.4262, 0.7714, 0.6458], ["O", 0.8758, 0.9308, 0.5874], ["Nb", 0.8214, 0.7668, 0.5547], ["O", 0.5894, 0.1952, 0.7001], ["O", 0.3149, 0.1691, 0.7221], ["O", 0.6499, 0.0756, 0.3596], ["O", 0.1243, 0.8576, 0.3618], ["O", 0.8685, 0.4756, 0.6977], ["O", 0.3855, 0.1941, 0.6271], ["O", 0.6192, 0.6827, 0.5823], ["Ga", 0.93, 0.7497, 0.3561], ["O", 0.2889, 0.3762, 0.4518], ["O", 0.411, 0.212, 0.2223], ["O", 0.5967, 0.2038, 0.5711], ["O", 0.6584, 0.1541, 0.2449], ["O", 0.6679, 0.5411, 0.8394], ["O", 0.4359, 0.8359, 0.2986], ["Nb", 0.1007, 0.4593, 0.3461], ["Ga", 0.7645, 0.2497, 0.6012], ["O", 0.4729, 0.6026, 0.7812], ["O", 0.5981, 0.4187, 0.6335], ["Nb", 0.6475, 0.6004, 0.7766], ["O", 0.8436, 0.7548, 0.7642], ["O", 0.2894, 0.5493, 0.3657], ["Ga", 0.6938, 0.9954, 0.5158], ["O", 0.4212, 0.0353, 0.7975], ["O", 0.1811, 0.6944, 0.5362], ["Ga", 0.1359, 0.8418, 0.5364], ["O", 0.0898, 0.3049, 0.6331], ["O", 0.8766, 0.3463, 0.3193], ["O", 0.0722, 0.3959, 0.5175], ["O", 0.2415, 0.5794, 0.7203], ["O", 0.366, 0.6346, 0.4737], ["O", 0.8164, 0.6919, 0.6424], ["O", 0.3519, 0.0318, 0.3078], ["O", 0.6077, 0.3243, 0.3104], ["Nb", 0.9348, 0.1188, 0.6299], ["Ga", 0.7706, 0.4118, 0.3505], ["Nb", 0.4979, 0.0025, 0.7411], ["O", 0.5248, 0.9352, 0.4434], ["Ga", 0.8499, 0.8302, 0.6958], ["O", 0.3247, 0.829, 0.3814], ["Ga", 0.3586, 0.2577, 0.4394], ["H", 0.7448, 0.5256, 0.2195], ["H", 0.3408, 0.6894, 0.2264], ["H", 0.6514, 0.0917, 0.217], ["H", 0.1828, 0.6248, 0.2135], ["H", 0.7401, 0.2924, 0.8964], ["H", 0.4236, 0.6236, 0.8096], ["H", 0.3502, 0.7593, 0.8332], ["H", 0.356, 0.6822, 0.8826]]}, "definitions": "The barrier for holes is the channel's valence edge less the insulator's, and that for electrons is the insulator's conduction edge less the channel's. By our own rule, the glass's valence edge passes over one filled level for every 20 anions, which in oxides usually puts it 0.2 to 0.7 eV under the highest, and with nitrogen can put it further. Its conduction edge passes over up to as many empty levels that are spread over fewer than ten atoms.", "run_times": ["r²SCAN and HSE06 on the channel in our DFT code, 2 runs (3 to 12 atoms): 8 to 30 s each on 16 vCPUs (AMD EPYC, Intel Xeon).", "melt, quench and vibrations of the glass with PET-MAD, 6 runs (112 atoms): 2,828 to 3,188 s each on 4 vCPUs (AMD EPYC).", "r²SCAN relaxation of the glass in our DFT code, 6 runs (112 atoms): 239 to 652 s each on 16 vCPUs (AMD EPYC).", "levels of the glass in our DFT code, once with HSE06 and twice with dielectric-dependent PBE0, 6 runs (112 atoms): 345 to 724 s each on 16 vCPUs (AMD EPYC, Intel Xeon).", "melt and quench of the film with PET-MAD, 16 runs (135 atoms): 1,476 to 3,249 s each on 4 vCPUs (AMD EPYC, Intel Xeon).", "relaxation of the sheet on the film with PET-MAD and D3, 16 runs (171 atoms): 397 to 659 s each on 4 vCPUs (AMD EPYC, Intel Xeon).", "r²SCAN+rVV10 relaxation of the stack in our DFT code, 16 runs (171 atoms): 58 to 159 s each on 16 vCPUs (AMD EPYC, Intel Xeon)."]}